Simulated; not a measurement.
{"material": "amorphous Ni₅₅Ta₂₀Si₁₅Al₁₀", "family": "amorphous metals", "design": {"base": "Ni", "second": "Ta", "second_percent": 20, "third": "Al", "third_percent": 10, "fourth": "Si", "fourth_percent": 15}, "nominal_atomic_percent": {"Al": 10.0, "Ni": 55.0, "Si": 15.0, "Ta": 20.0}, "method": "One cell of this glass, which learned potentials quenched from the melt and DFT then relaxed. One cell's values scatter about the glass's. So fast a quench leaves more disorder than a real glass has, and the composition may really crystallise or unmix. VASP then calculated the cells in r²SCAN at one k-point, without spin. A cell counts as relaxed if no force is over 0.15 eV/Å. A learned potential proposes how the ions follow a strain, and directions in which it slides are pinned. That can leave one cell's modulus a fifth too high. The moduli are Voigt's averages, an upper bound. Neighbours are counted within the mean of their solid-angle shells, and their means are over the atoms. The mean bond length is over all those pairs. The check against measurements used each kind of bond's median instead, and not this mean. The formation energy is from the elements' crystals and molecules, whose runs had their own cutoff and k-meshes, with no correction.", "check_against_measurements": {"summary": "Against measurements on amorphous metals, this method's mean error, and its root-mean-square error in a change, were: density 3% high and 9% (31 cases); Young's modulus 9% low and 17% (58 cases, and 2 with no value). Over amorphous materials of all sorts, they were 1% high and 2% for 50 bond lengths, and 1% high and 13% for 53 coordination numbers. No formation energy or thermal conductivity was compared. Magnetisations were compared almost only for alloys rich in Fe, Co and Ni. The spins start parallel, so a dilute alloy can keep a moment here and really be no ferromagnet, as Co₄₅Y₅₅ did, with 0.12 T.", "properties": {"density": {"bar": "missed, with an error in a change of 9%, against a bar of 5.5% and 80% for predicting no change", "least_change_taken_as_resolved": "10%"}, "Young's modulus": {"bar": "missed, with an error in a change of 17% (20% among films), against a bar of 11% and 81% for predicting no change", "least_change_taken_as_resolved": "22%"}}}, "atoms_in_the_cell": {"Al": 10, "Ni": 55, "Si": 15, "Ta": 20}, "density_g_per_cm3": 9.981, "youngs_modulus_gpa": null, "mean_coordination": 12.54, "mean_bond_length_angstrom": 2.656, "formation_energy_ev_per_atom": -0.344, "bulk_modulus_gpa": null, "shear_modulus_gpa": null, "failures": [], "structure_from_the_learned_potential": {"cubic_cell_side_angstrom": 10.777, "positions_angstrom": {"Al": [[6.841, 5.148, 6.659], [4.593, 10.355, 8.361], [3.634, 10.257, 5.768], [0.593, 2.816, 10.316], [8.2, 2.351, 10.627], [8.44, 7.273, 6.21], [1.505, 10.499, 9.918], [1.173, 1.572, 8.068], [2.638, 5.919, 4.682], [6.649, 4.591, 3.049]], "Ni": [[0.285, 6.038, 5.214], [7.986, 8.584, 8.323], [4.64, 1.694, 5.317], [0.126, 2.08, 3.99], [8.126, 6.45, 2.291], [3.485, 0.534, 3.345], [9.975, 7.427, 1.271], [3.298, 8.958, 9.87], [6.522, 1.046, 0.963], [7.144, 6.236, 4.547], [6.789, 3.287, 5.134], [9.423, 7.639, 3.952], [4.08, 8.089, 7.705], [10.419, 3.479, 8.249], [4.187, 3.697, 2.915], [4.46, 7.993, 1.016], [10.608, 9.539, 0.216], [7.443, 8.832, 4.683], [10.007, 1.224, 6.649], [6.834, 0.098, 9.44], [4.582, 5.51, 7.308], [3.59, 1.63, 7.608], [9.704, 1.077, 9.348], [8.11, 4.431, 1.06], [9.126, 4.733, 6.231], [10.469, 9.753, 8.354], [9.119, 9.629, 6.19], [2.729, 10.0, 1.263], [2.187, 5.75, 7.083], [8.269, 6.045, 8.236], [6.762, 9.426, 0.709], [1.231, 5.414, 9.564], [10.711, 7.921, 6.626], [6.052, 1.102, 7.328], [5.379, 9.952, 4.343], [5.681, 1.682, 3.169], [2.312, 10.153, 7.73], [1.21, 4.33, 3.395], [6.251, 9.408, 6.797], [1.462, 10.485, 4.145], [2.424, 8.114, 5.914], [2.001, 3.206, 1.417], [0.456, 9.176, 2.422], [0.923, 6.687, 2.899], [10.2, 2.86, 1.686], [5.671, 8.623, 9.607], [3.245, 3.657, 5.925], [4.69, 6.171, 3.329], [5.652, 5.649, 1.088], [9.187, 0.464, 1.241], [1.926, 1.33, 5.823], [2.778, 1.688, 10.187], [4.035, 3.858, 0.213], [7.281, 10.518, 2.878], [4.636, 10.675, 10.751]], "Si": [[10.682, 5.728, 7.603], [3.887, 1.724, 1.417], [0.63, 10.158, 6.264], [5.266, 3.216, 7.171], [9.017, 2.626, 5.205], [8.683, 9.004, 2.037], [8.233, 0.116, 7.734], [5.007, 4.789, 5.019], [9.079, 4.71, 9.777], [2.447, 2.466, 3.927], [5.044, 10.212, 2.129], [6.154, 7.063, 8.151], [6.069, 3.248, 1.106], [8.627, 9.751, 10.161], [0.69, 8.321, 4.495]], "Ta": [[0.742, 3.68, 5.954], [1.633, 7.801, 8.41], [7.48, 7.021, 10.649], [1.654, 7.688, 0.528], [3.129, 8.498, 3.258], [7.225, 0.641, 5.247], [5.066, 7.597, 5.497], [3.996, 6.436, 9.805], [7.965, 2.845, 7.816], [9.481, 4.779, 3.655], [9.689, 10.654, 3.993], [8.095, 2.211, 2.787], [0.012, 5.166, 1.004], [9.999, 7.419, 9.55], [2.967, 5.632, 1.705], [6.277, 7.926, 2.742], [0.981, 0.883, 1.798], [2.993, 3.864, 8.654], [6.265, 4.577, 9.462], [5.303, 2.034, 9.624]]}}, "structure_relaxed_by_dft": {"cubic_cell_side_angstrom": 10.784, "positions_angstrom": {"Al": [[6.881, 5.155, 6.656], [4.542, 10.352, 8.351], [3.636, 10.275, 5.746], [0.616, 2.757, 10.35], [8.176, 2.34, 10.651], [8.518, 7.254, 6.196], [1.56, 10.483, 9.918], [1.166, 1.562, 8.077], [2.644, 5.922, 4.695], [6.643, 4.617, 3.043]], "Ni": [[0.259, 6.077, 5.232], [8.008, 8.578, 8.308], [4.714, 1.682, 5.322], [0.086, 2.124, 3.96], [8.172, 6.459, 2.306], [3.475, 0.533, 3.319], [10.015, 7.389, 1.295], [3.317, 8.901, 9.861], [6.463, 1.043, 0.963], [7.172, 6.242, 4.55], [6.809, 3.313, 5.105], [9.441, 7.739, 3.942], [4.085, 8.059, 7.728], [10.437, 3.516, 8.326], [4.147, 3.719, 3.016], [4.472, 7.998, 0.998], [10.618, 9.571, 0.227], [7.419, 8.823, 4.719], [9.981, 1.245, 6.694], [6.811, 0.087, 9.452], [4.602, 5.52, 7.272], [3.575, 1.609, 7.567], [9.706, 1.063, 9.398], [8.106, 4.408, 1.122], [9.174, 4.732, 6.265], [10.504, 9.778, 8.345], [9.083, 9.652, 6.207], [2.717, 9.986, 1.277], [2.197, 5.746, 7.077], [8.294, 6.049, 8.245], [6.765, 9.441, 0.682], [1.349, 5.426, 9.614], [10.749, 7.992, 6.606], [6.033, 1.08, 7.353], [5.378, 9.967, 4.31], [5.666, 1.719, 3.141], [2.267, 10.126, 7.676], [1.216, 4.35, 3.411], [6.254, 9.412, 6.824], [1.48, 10.473, 4.156], [2.45, 8.094, 5.931], [2.009, 3.17, 1.485], [0.447, 9.168, 2.454], [0.924, 6.67, 2.893], [10.202, 2.861, 1.69], [5.694, 8.645, 9.586], [3.267, 3.637, 5.876], [4.712, 6.182, 3.342], [5.637, 5.659, 1.069], [9.186, 0.461, 1.258], [1.89, 1.351, 5.811], [2.783, 1.698, 10.183], [3.944, 3.903, 0.187], [7.295, 10.503, 2.883], [4.586, 10.648, 10.731]], "Si": [[10.715, 5.759, 7.624], [3.929, 1.734, 1.389], [0.571, 10.215, 6.228], [5.292, 3.215, 7.178], [9.025, 2.647, 5.229], [8.705, 9.004, 1.969], [8.218, 0.141, 7.752], [5.041, 4.804, 5.035], [9.012, 4.703, 9.833], [2.42, 2.447, 3.897], [5.044, 10.208, 2.103], [6.174, 7.053, 8.163], [6.015, 3.276, 1.093], [8.649, 9.772, 10.134], [0.747, 8.304, 4.496]], "Ta": [[0.744, 3.677, 5.985], [1.617, 7.794, 8.428], [7.489, 7.038, 10.681], [1.631, 7.724, 0.529], [3.174, 8.468, 3.257], [7.204, 0.682, 5.238], [5.07, 7.628, 5.488], [3.986, 6.417, 9.819], [7.98, 2.88, 7.857], [9.502, 4.743, 3.667], [9.663, 10.654, 4.0], [8.084, 2.219, 2.801], [0.062, 5.134, 0.939], [10.001, 7.421, 9.57], [2.953, 5.655, 1.753], [6.311, 7.928, 2.737], [0.969, 0.852, 1.828], [2.988, 3.85, 8.601], [6.261, 4.571, 9.437], [5.286, 2.034, 9.63]]}}, "notes_on_the_results": {"why_null": "Values of youngs_modulus_gpa, bulk_modulus_gpa and shear_modulus_gpa that aren't known to be sound are left out."}, "run_times": ["melt and quench on the learned potential PET-MAD-S 1.6, 6 runs (100 atoms): 5,220 to 6,069 s each on 4 vCPUs (AMD EPYC, Intel Xeon).", "r²SCAN relaxation in VASP, 6 runs (100 atoms): 796 to 1,998 s each on 16 vCPUs (AMD EPYC, Intel Xeon).", "r²SCAN elastic constants in VASP, 6 runs (100 atoms): 1,036 to 1,690 s each on 16 vCPUs (AMD EPYC, Intel Xeon)."]}